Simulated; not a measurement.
{"formula": "Ca2Ni4RuGe3", "space_group": "P-4m2", "property": "relaxed structure and formation energy", "method": {"name": "r²SCAN", "program": "dft", "known_error": "On magnetic metals in our tests, it missed measured formation enthalpies by 0.08 eV per atom and volumes by 2% on average. Its competing phases and elements may have used any of our builds. Put on one zero, their energies agreed within 0.13 meV per atom in nine of ten, but about one magnetic run in fifty ended in another state."}, "notes": ["A learned potential took the relaxation's first steps, and DFT finished it. No distortion of lower symmetry was looked for, except any that an order of spins or orbitals brings, so the crystal may be unstable against one.", "The hull is built from a list of measured and predicted phases of these elements, in the same method. Most of those were relaxed by a learned potential and then loosely by DFT, which in a few left the potential's cell as it was.", "In our tests the cohesive energies of 22 transition metals missed by 0.4 eV per atom on average, and a compound carries its elements' errors in proportion.", "The states at the Fermi level are averaged over about 0.1 eV.", "A label such as Ni1 counts that element's sites, in the structure's order.", "The formation energy is relative to fcc Ca, ferromagnetic fcc Ni, hcp Ru and diamond Ge.", "Our list of phases has no other structure of this formula, so none was compared.", "The calculation leaves out spin–orbit coupling, which is strong on Ru, and can change or remove the moments, and with them the order and any gap.", "r²SCAN can give a metal moments that are too large, or that the real one lacks, and can choose the wrong order."], "values": {"formation_energy_eV_per_atom": -0.401, "energy_above_hull_meV_per_atom": 74, "cohesive_energy_eV_per_atom": 4.47, "band_gap_eV": 0.0, "states_at_fermi_level_per_eV_per_atom": 0.58, "unenhanced_sommerfeld_coefficient_mJ_per_K2_per_mol_of_atoms": 1.36, "density_g_per_cm3": 6.6, "volume_Å3_per_atom": 15.96, "magnetic_order": "antiferromagnetic", "kind_of_order_is_decided_in_this_method": true, "net_moment_μB_per_formula_unit": 0.0, "dimensions_of_bonding": 3, "is_polar": false, "nearest_neighbours_Å": {"Ni–Ge": 2.37, "Ni–Ru": 2.4, "Ca–Ni": 3.07}, "neighbours": {"Ca": "8 Ni (4 at 3.07 and 4 at 3.17 Å), 6 Ge (4 at 3.08 and 2 at 3.20 Å) and 2 Ru at 3.20 Å [1 more Ge at 3.72 Å]", "Ni1 and Ni2": "4 Ge at 2.37 Å, 4 Ni at 2.84 Å and 4 Ca at 3.17 Å", "Ni3": "3 Ge (1 at 2.37 and 2 at 2.40 Å), 2 Ru at 2.40 Å and 4 Ca at 3.07 Å", "Ru": "4 Ni at 2.40 Å, 4 Ge at 2.84 Å and 4 Ca at 3.20 Å [distorted cuboctahedron]", "Ge1": "4 Ni at 2.40 Å, 4 Ru at 2.84 Å and 4 Ca at 3.20 Å [distorted cuboctahedron]", "Ge2": "5 Ni at 2.37 Å and 4 Ca at 3.08 Å"}, "shortest_distances_of_other_pairs_Å": {"Ge–Ge": 3.8}, "lowest_mixture_of_other_formulas": [{"formula": "Ca5Ni17Ge8", "space_group": "Amm2", "share_of_atoms": 0.643, "formation_energy_eV_per_atom": -0.421, "structure_is_from": "the Materials Project"}, {"formula": "CaNiRuGe2", "space_group": "I-4m2", "share_of_atoms": 0.179, "formation_energy_eV_per_atom": -0.571, "structure_is_from": "Alexandria"}, {"formula": "CaRuGe", "space_group": "P4/nmm", "share_of_atoms": 0.171, "formation_energy_eV_per_atom": -0.6, "structure_is_from": "OQMD"}, {"formula": "Ru", "share_of_atoms": 0.007}], "energy_above_that_mixture_meV_per_atom": 74}, "structure": {"cell": {"a": 4.011, "c": 9.92}, "sites": [["Ca", "2g", 0, 0.5, 0.2481], ["Ni", "1a", 0, 0, 0], ["Ni", "1b", 0.5, 0.5, 0], ["Ni", "2g", 0, 0.5, 0.6335], ["Ru", "1c", 0.5, 0.5, 0.5], ["Ge", "1d", 0, 0, 0.5], ["Ge", "2g", 0, 0.5, 0.8727]], "relaxed_in": "r²SCAN", "before_relaxation": {"source": "a calculated one from the Alexandria database", "space_group": "P-4m2", "cell": {"a": 4.001, "c": 10.197}, "sites": [["Ca", "2g", 0, 0.5, 0.2488], ["Ni", "1a", 0, 0, 0], ["Ni", "1b", 0.5, 0.5, 0], ["Ni", "2g", 0, 0.5, 0.6376], ["Ru", "1c", 0.5, 0.5, 0.5], ["Ge", "1d", 0, 0, 0.5], ["Ge", "2g", 0, 0.5, 0.8709]]}}, "run_times": {"relaxation_and_ground_state": ["The learned potential PET-OMat, first guess at the structure, which DFT may not use (10 atoms): 11 s on 4 vCPUs (Intel Xeon).", "r²SCAN single point, 6 runs (10 atoms): from 32 s (64 k-points, spin-polarised) to 85 s (300 k-points, spin-polarised, light settings) on 4 vCPUs (Intel Xeon), summing to 5.9 min.", "r²SCAN single point, 6 runs (spin-polarised): from 14 s (20 atoms, 147 k-points, light settings) to 43 s (20 atoms, 288 k-points) on 16 vCPUs, summing to 2.7 min.", "r²SCAN relaxation, 4 runs (spin-polarised): from 17 s (10 atoms, 256 k-points, 6 steps) to 42 s (20 atoms, 288 k-points, 4 steps) on 16 vCPUs (AMD EPYC), summing to 1.9 min.", "r²SCAN single point (20 atoms, 150 k-points, spin-polarised, light settings): 2.1 min on 16 vCPUs (AMD EPYC).", "r²SCAN single point with band energies (20 atoms, 288 k-points, bands at 96 k-points, spin-polarised): 1.9 min on 16 vCPUs (AMD EPYC).", "Together these used 2.7 vCPU-hours."]}}